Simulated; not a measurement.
{"formula": "Zr2CoGa3", "space_group": "Cm", "property": "relaxed structure and formation energy", "method": {"name": "r²SCAN", "program": "dft", "known_error": "On magnetic metals in our tests, it missed measured formation enthalpies by 0.08 eV per atom and volumes by 2% on average. Its competing phases and elements may have used any of our builds. Put on one zero, their energies agreed within 0.13 meV per atom in nine of ten, but about one magnetic run in fifty ended in another state."}, "notes": ["A learned potential took the relaxation's first steps, and DFT finished it. No distortion of lower symmetry was looked for, except any that an order of spins or orbitals brings, so the crystal may be unstable against one.", "The hull is built from a list of measured and predicted phases of these elements, in the same method. Most of those were relaxed by a learned potential and then loosely by DFT, which in a few left the potential's cell as it was.", "In our tests the cohesive energies of 22 transition metals missed by 0.4 eV per atom on average, and a compound carries its elements' errors in proportion.", "The states at the Fermi level are averaged over about 0.1 eV.", "A label such as Zr1 counts that element's sites, in the structure's order.", "The formation energy is relative to ω-Zr (lower in r²SCAN than its usual form), ferromagnetic fcc Co (lower in r²SCAN than its usual form) and α-Ga.", "The relaxed crystal is itself among the listed phases, one from the Materials Project.", "r²SCAN puts the magnetic metals Cr, Fe and Co too low in energy beside many of their compounds, so one that has been made can seem unstable, most of all where that element is among its competing phases. In our tests, the formation energies of CoSb, Co₂P, Zr₂Co, HfCo₂, FeGe, FeSi and Cr₃Si lay about 0.1 to 0.2 eV per atom above measured ones, but those of Pt's alloys with Cr or Fe (CrPt₃, FePt, FePt₃ and Fe₃Pt) lay about as far below.", "A non-collinear magnetic order, of which none was calculated, may be lower.", "r²SCAN can give a metal moments that are too large, or that the real one lacks, and can choose the wrong order."], "caution": "Some of these results are doubtful; see the notes after them.", "values": {"formation_energy_eV_per_atom": -0.548, "energy_above_hull_meV_per_atom": 50, "cohesive_energy_eV_per_atom": 4.65, "band_gap_eV": 0.0, "states_at_fermi_level_per_eV_per_atom": 0.48, "unenhanced_sommerfeld_coefficient_mJ_per_K2_per_mol_of_atoms": 1.13, "density_g_per_cm3": 7.49, "volume_Å3_per_atom": 16.65, "magnetic_order": "antiferromagnetic", "kind_of_order_is_decided_in_this_method": true, "net_moment_μB_per_formula_unit": 0.0, "dimensions_of_bonding": 3, "is_polar": true, "nearest_neighbours_Å": {"Co–Ga": 2.38, "Ga–Ga": 2.49, "Zr–Co": 2.84, "Zr–Ga": 2.85}, "neighbours": {"Zr1": "9 Ga at 2.85 to 3.05 Å, 3 Co (2 at 2.91 and 1 at 3.15 Å) and 4 Zr (1 at 3.29, 1 at 3.34 and 2 at 3.72 Å)", "Zr2": "3 Co (1 at 2.84 and 2 at 2.93 Å), 9 Ga at 2.86 to 3.25 Å and 4 Zr (1 at 3.29, 1 at 3.34 and 2 at 3.72 Å)", "Co": "4 Ga (1 at 2.38, 2 at 2.39 and 1 at 2.67 Å) and 6 Zr at 2.84 to 3.15 Å", "Ga1": "3 Ga (2 at 2.49 and 1 at 2.57 Å), 1 Co at 2.67 Å and 6 Zr at 2.86 to 3.05 Å", "Ga2": "1 Co at 2.38 Å, 3 Ga (2 at 2.49 and 1 at 2.82 Å) and 6 Zr (2 at 2.86, 3 at 2.90 and 1 at 3.25 Å)", "Ga3": "2 Co at 2.39 Å, 2 Ga at 2.57 and 2.82 Å and 6 Zr at 2.85 to 3.04 Å"}, "lowest_mixture_of_other_formulas": [{"formula": "Zr3Co2Ga4", "space_group": "P-6", "share_of_atoms": 0.5, "formation_energy_eV_per_atom": -0.579, "structure_is_by_analogy": true}, {"formula": "Zr3CoGa5", "space_group": "P-62m", "share_of_atoms": 0.5, "formation_energy_eV_per_atom": -0.618, "structure_is_by_analogy": true}], "energy_above_that_mixture_meV_per_atom": 50}, "structure": {"cell": {"a": 9.831, "b": 4.137, "c": 6.514, "beta": 131.06}, "sites": [["Zr", "2a", 0, 0, 0], ["Zr", "2a", 0.0829, 0, 0.5863], ["Co", "2a", 0.3759, 0, 0.5966], ["Ga", "2a", 0.3778, 0, 0.1887], ["Ga", "2a", 0.6932, 0, 0.9714], ["Ga", "2a", 0.7144, 0, 0.4246]], "relaxed_in": "r²SCAN", "before_relaxation": {"source": "a calculated one from the Materials Project", "space_group": "Cm", "cell": {"a": 9.836, "b": 4.176, "c": 6.548, "beta": 130.95}, "sites": [["Zr", "2a", 0, 0, 0], ["Zr", "2a", 0.0854, 0, 0.5856], ["Co", "2a", 0.3753, 0, 0.5771], ["Ga", "2a", 0.3788, 0, 0.1896], ["Ga", "2a", 0.6887, 0, 0.9654], ["Ga", "2a", 0.7188, 0, 0.4242]]}}, "notes_on_the_results": {"notes": ["Learned potentials relaxed some other structures of this formula and put them higher, and DFT didn't calculate them, so one may still be lower.", "In its magnetic order, a distortion shifts atoms by up to 0.01 Å, which is averaged out in the structure that is given."]}, "run_times": {"relaxation_and_ground_state": ["The learned potential PET-OMat, first guess at the structure, which DFT may not use (6 atoms): 11 s on 4 vCPUs (AMD EPYC).", "r²SCAN single point, 5 runs (6 atoms): from 15 s (96 k-points, spin-polarised) to 30 s (480 k-points, spin-polarised, light settings) on 4 vCPUs (AMD EPYC), summing to 1.9 min.", "r²SCAN single point, 12 runs (spin-polarised): from 12 s (12 atoms, 180 k-points, light settings) to 3.6 min (24 atoms, 288 k-points) on 16 vCPUs, summing to 10 min.", "r²SCAN relaxation, 4 runs (spin-polarised): from 25 s (6 atoms, 384 k-points, 6 steps) to 1.9 min (24 atoms, 105 k-points, 6 steps) on 16 vCPUs (AMD EPYC), summing to 4.2 min.", "r²SCAN single point with band energies (24 atoms, 288 k-points, bands at 171 k-points, spin-polarised): 3.2 min on 16 vCPUs (AMD EPYC).", "Together these used 4.8 vCPU-hours."]}}